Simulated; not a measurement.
{"formula": "PbCO3", "space_group": "Pnma", "property": "relaxed structure and ground state", "method": {"name": "r²SCAN+D4", "program": "dft", "in_general": "The crystal is relaxed with density functional theory in a plane-wave PAW code, using r²SCAN+D4, with spin. That is r²SCAN, a meta-GGA functional, with the D4 correction for dispersion forces. DFT starts from a learned potential's guess (PET-MAD or PET-OMat) where that lies near the starting structure, and from the starting structure too where the guess goes far. A few collinear magnetic orders are tried wherever a moment survives, and the relaxation keeps the starting symmetry unless such an order lowers it. All this is at 0 K, for perfectly ordered crystals, without zero-point energy, spin–orbit coupling or a Hubbard U. D4 adds an attraction between pairs of atoms, whose strength goes by their elements, their numbers of neighbours and their estimated charges, and a term for triples. For many elements the pairs' strength can change abruptly with the number of neighbours, which put steps of up to 40 meV per atom in the energies of their measured crystals as we scaled the cells. Such steps turned up with Be, Na, Mg, K, Ca, Cr, Mn, Fe, Co, Ni, Rb, Sr, Tc, Ru, Pd, In, Sn, Cs, Ba, Eu, Re, Os, Tl and Pb, though seldom with some of them. Smaller ones, of up to about 7 meV per atom, also turned up with some of the other elements, most often Mo and W.", "caveats": ["Spin–orbit coupling, which is left out, may narrow this gap. In our tests on 186 insulators with lead, pooled over methods from PBE and r²SCAN to hybrids and G₀W₀, it took 0.3 eV off the gap in the median, and up to 1.4."]}, "notes": ["The dispersion term of r²SCAN+D4 can change abruptly with an atom's number of neighbours. As we scaled measured crystals' cells, this put steps of up to 13 meV per atom in the energies of some with Pb. We didn't check this crystal or its elements' references for such a step. One could make its cell and energy wrong."], "values": {"volume_Å3_per_atom": 13.33, "density_g_per_cm3": 6.66, "formation_energy_eV_per_atom": -1.528, "band_gap_eV": 3.76, "least_direct_gap_eV": 3.83, "magnetic_order": "none"}, "structure": {"cell": {"a": 6.042, "b": 5.181, "c": 8.519}, "sites": [["Pb", "4c", 0.2453, 0.25, 0.0831], ["C", "4c", 0.09, 0.25, 0.7399], ["O", "4c", 0.0988, 0.25, 0.5889], ["O", "8d", 0.092, 0.0348, 0.8158]], "relaxed_in": "r²SCAN+D4", "starting_structure": "a measured one from the Crystallography Open Database", "before_relaxation": {"space_group": "Pnma", "cell": {"a": 6.141, "b": 5.179, "c": 8.492}, "sites": [["Pb", "4c", 0.2456, 0.25, 0.083], ["C", "4c", 0.0872, 0.25, 0.7378], ["O", "4c", 0.0965, 0.25, 0.587], ["O", "8d", 0.0889, 0.0356, 0.814]]}}, "measured": ["Measured at an unlisted temperature: a = 6.141 Å, b = 5.179 Å and c = 8.492 Å (Chevrier et al., Zeitschrift für Kristallographie, 1992; COD 9008411). The relaxed volume is 1.3% smaller. In the measured cell, the relaxed fractional coordinates put every atom within 0.03 Å of its measured place."], "notes_on_the_results": {"notes": ["Relaxed PbCO₃: space group Pnma, 20 atoms in the primitive cell, 13.33 Å³ per atom, 6.66 g/cm³", "Neighbours: Pb has 9 O at 2.59 to 2.76 Å. C has 3 O at 1.29 Å. O1 has 1 C at 1.29 Å and 3 Pb (1 at 2.59 and 2 at 2.76 Å). O2 has 1 C at 1.29 Å and 3 Pb (2 at 2.66 and 1 at 2.70 Å). The shortest Pb–C distance is 3.07 Å.", "Formation energy: −1.528 eV per atom, from fcc Pb (space group Fm-3m), graphite (space group P6_3/mmc) and O₂ molecules.", "Magnetism: no moments survive from a start with parallel spins.", "Band gap (r²SCAN+D4): 3.76 eV, indirect, from a point near k = (0, 0.25, 0) to Γ. The least direct gap is 3.83 eV, at Γ. Spin–orbit coupling, which is left out, may narrow this gap. In our tests on 186 insulators with lead, pooled over methods from PBE and r²SCAN to hybrids and G₀W₀, it took 0.3 eV off the gap in the median, and up to 1.4. Here k is in the reciprocal axes of the conventional cell."]}, "run_times": {"this_calculation": ["r²SCAN+D4 single point (20 atoms, 36 k-points, spin-polarised): 14 s on 4 vCPUs (Intel Xeon).", "r²SCAN+D4 relaxation (20 atoms, 36 k-points, 10 steps): 23 s on 4 vCPUs (Intel Xeon).", "r²SCAN+D4 relaxation (20 atoms, 150 k-points, 3 steps): 7 s on 16 vCPUs (AMD EPYC).", "r²SCAN+D4 single point with band energies (20 atoms, 36 k-points, bands at 71 k-points): 13 s on 16 vCPUs (Intel Xeon).", "r²SCAN+D4 single point with band energies (20 atoms, 36 k-points, bands at 11 k-points): 12 s on 4 vCPUs (Intel Xeon).", "Together these used 8.6 vCPU-minutes."]}}